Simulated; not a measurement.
{"formula": "Dy2O3", "space_group": "P-3m1", "property": "point defect", "of": {"defect": "Mg on Dy's site"}, "method": {"name": "r²SCAN supercell at one k-point, searched from several starting structures in PBEsol, corrected for its size, and set against HSE06's band edges", "program": "VASP 6.6.1, with our DFT code for the band edges and the permittivity, and pydefect 0.10.1 for the correction", "known_error": "Twenty-four acceptors' levels were 0.26 eV from measured ones on average, and mostly too deep, and localised holes were up to 0.8 eV too deep; formation energies were 0.5 eV off for Schottky and Frenkel pairs, nearly all in halides, and a like calculation of neutral oxygen vacancies was 0.8 eV off."}, "notes": ["Charges from +3 to −1 were calculated, in a supercell of 70 atoms whose images lie 9.7 Å apart. There, at one mean-value k-point, away from Γ, VASP relaxed 13 defect structures with PBEsol, and then, with r²SCAN, the best at each charge that the defect held. A relaxation stops, often at its first step in the second functional, once it is predicted to gain under 4 meV more in the first or 8 meV in the second, and that gain is counted. One that runs out of steps may have up to 50 meV left. The size correction (after Kumagai and Oba) uses a static permittivity of 18.4 to 18.8 by axis.", "Aligned by the mean electrostatic potential, HSE06's valence-band top lies 0.71 eV below r²SCAN's, and its conduction-band bottom 0.32 eV above r²SCAN's, whose gap is 4.72 eV with the supercell's settings. The 4f electrons of Dy are held in the core, so any band edge, level or trapping that they would bring is left out. Unless it is said below, a deep level stays put while those edges move, so its depth changes by that edge's shift.", "This Mg has no valence electron left to give once the defect's charge is −1, so at +1 the further holes are on the host's atoms, some of which may have formed a new bond. Only the nearest neighbours are listed, so longer bonds may be left out. HSE06 often makes so wide a gap too narrow, by a few tenths of an eV or, in the widest, by over 2 eV, so levels may lie further from one edge or both than is given, and one just inside the true gap may be missed. The edges' error also passes into the formation energies of charged states, and of those with a shallow or localised carrier.", "The remaining notes are on the crystal's structure and ground state.", "Dy is calculated as trivalent, with its 4f electrons held in the core, so their moment and levels are left out. Its PAW file is pslibrary's, regenerated with an added f projector that was set by agreement with VASP.", "The gap in r²SCAN is usually too narrow, but the 4f levels that are left out, above all Pr's and Tb's, can really lie inside a wide gap, and make the real one narrower still."], "caution": "Some of these results are doubtful; see the notes after them.", "structure": {"cell": {"a": 3.656, "c": 5.808}, "sites": [["Dy", "2d", "1/3", "2/3", 0.2491], ["O", "1a", 0, 0, 0], ["O", "2d", "1/3", "2/3", 0.6459]], "relaxed_in": "r²SCAN", "starting_structure": "a calculated one from the Open Quantum Materials Database"}, "values": {"host_band_gap_eV": 5.75, "stable_charges": [1, 0, -1], "further_charges_may_be_stable": true, "transition_levels": [{"charges": "+1/0", "above_valence_band_eV": null, "below_conduction_band_eV": null}, {"charges": "0/-1", "above_valence_band_eV": 0.98, "below_conduction_band_eV": 4.76, "kind": "hole localised at the defect"}], "formation_energy_with_fermi_level_at_valence_band_top_eV": {"+1": 1.58, "0": 1.83, "-1": 2.81}, "formation_energy_with_fermi_level_in_mid_gap_eV": -0.06, "growth_for_these_energies": {"favours_the_defect": "most", "chemical_potentials_from_elements_at_0_K_eV": {"Mg": -4.85, "Dy": -8.02}, "in_equilibrium_with": ["O₂ gas at 1000 K and 1 bar", "solid MgO from the Materials Project"]}, "unpaired_electrons_outside_4f_shells": {"+1": 0, "0": 1, "-1": 0}, "capture_of_a_carrier": {"charge_before": 0, "captures": "electron", "zero_phonon_line_eV": 4.76, "relaxation_energy_eV": 1.49, "mean_phonon_energy_meV": 46, "huang_rhys_factor": null, "classical_barrier_to_nonradiative_capture_eV": 1.8, "emission_peak_if_radiative_eV": 3.28, "emission_width_at_300_K_eV": 0.73}}, "ground_state": {"method": "r²SCAN", "program": "our DFT code", "energy_above_hull_meV_per_atom": 44, "magnetic_order_without_4f_moments": "none"}, "notes_on_the_results": {"notes": ["The level (+1/0) isn't settled, since if the localised hole comes out too deep, it comes out too near the valence band. The crossing (+1/−1) doesn't depend on that, and lies 0.62 eV above the valence-band top. At the level (0/−1) the hole is localised on a single O (one with 5 Dy neighbours). Its energy is taken from the orbital that it empties, in the distorted cell with that orbital filled, since r²SCAN would spread it out, and moves with the valence-band top from r²SCAN to HSE06.", "At a charge of −1, it has 4 O at 1.98 to 2.06 Å, where Dy had 7 O at 2.20 to 2.56 Å (of which 3 O are now 3.04 Å away), and lies 0.5 Å off the site. At a charge of +1, it has 6 O at 2.00 to 2.74 Å, where Dy had 7 O at 2.20 to 2.56 Å (of which 1 O is now 2.85 Å away), and lies 0.4 Å off the site, and one O atom has moved 1.0 Å towards the defect's site. At a charge of 0 the defect has the localised hole. 55% of its orbital is on one O, with 26% in all on two more O nearby. The first O's 5 bonds to Dy, of 2.35 to 2.61 Å, change by between −0.09 and +0.21 Å. Farther out, one O at 3.01 Å moves most, by 0.94 Å.", "At a charge of 0 the defect can capture an electron from the conduction-band bottom, which frees 4.76 eV. The atoms then move, by 7.8 amu^½ Å in mass-weighted distance, and give 1.49 eV to phonons, so the emission peaks at 3.28 eV. Of that relaxation, 0.38 eV is the correction for the cell's size, mostly for the ions' polarisation beyond it. The motion and its forces are only those within the cell. By the forces that set off that motion, the phonons' mean energy is 46 meV, and so the Huang–Rhys factor is 33. That makes the band 0.61 eV wide at half its height in the cold, and 0.73 eV at 300 K. The two states' parabolas cross 1.8 eV up, which is the classical barrier to capture without light. Any error in HSE06's gap passes into these energies. Stiff modes rule the phonons' mean energy, and far softer ones the atoms' motion, so that Huang–Rhys factor can't be trusted. In our tests in GaN, this method's emission peaks were 0.15 to 0.9 eV too low.", "These further numbers aren't settled. A state at a charge of +2 isn't counted, since this method can't put a further, loosely held hole on the same footing as the trapped first one. If it is counted, then by r²SCAN's own states, at +2, +1, 0 and −1, without the trapped one, (+2/+1) lies 0.40 eV above the valence-band top.", "By this method a hole also traps itself in the perfect crystal, by 0.34 eV, so no more than the rest of its depth binds it to the defect.", "These numbers aren't settled, and are only for information. Counted from the valence-band top, the runs put the level (+1/0) at 0.25 eV.", "O₂ is taken as no richer than at 1000 K and 1 bar, and all else is at 0 K. With the Fermi level less than 2.94 eV below the conduction-band bottom its energy is below zero, so it would form until it had pushed the Fermi level back.", "The remaining notes are on the crystal's structure and ground state.", "The crystal lies 44 meV per atom above another structure of this formula, one from the Materials Project in space group Ia-3."]}, "run_times": {"this_property": ["Our DFT code, r²SCAN single point (5 atoms, 196 k-points): 5 s on 4 vCPUs (AMD EPYC).", "Our DFT code, HSE06 single point with band energies (5 atoms, 100 k-points, bands at 3 k-points): 19 s on 16 vCPUs (AMD EPYC).", "Our DFT code, r²SCAN single point with band energies (5 atoms, 320 k-points, bands at 4 k-points): 5 s on 4 vCPUs (AMD EPYC).", "Our DFT code, r²SCAN DFPT Γ-point phonons, permittivity and Born charges with their ground state (5 atoms, 196 k-points, 256-point k-mesh for the field's response in a reduced basis, 864-point k-mesh for the sum of the electric susceptibility): 90 s on 4 vCPUs (AMD EPYC).", "pydefect, finite-size charge corrections, 21 runs: 2 to 5 s each on 4 vCPUs (AMD EPYC), summing to 61 s.", "Its runs, timed or not, include those on the perfect crystal, and any on an element, but not those behind its hull of competing phases."]}}